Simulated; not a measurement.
{"formula": "ZnIn2Se2S2", "space_group": "C2", "property": "electronic permittivity and Born charges", "method": {"name": "HSE06 perturbation theory, with the ions held, on the structure from r²SCAN+rVV10", "program": "dft", "known_error": "In our tests of HSE06 on 19 crystals without moments, the electronic permittivity was typically 2% from the measured one, and at worst 35% too low."}, "notes": ["The indices and the reflectance, at normal incidence, hold well below the gap and above the vibrations, and the polarisability is by Clausius and Mossotti's relation. A single permittivity is a mean over directions, and the single index and the reflectance follow from the mean electronic permittivity. The principal indices are listed lowest first, and the birefringence is their spread.", "Tensors have x along a and y in the plane of a and b, and a Born tensor is that of the atom at its site's listed position, with a row for each direction of the field. An element's sites are numbered in the structure's order.", "The structure's stability wasn't tested in HSE06.", "The remaining notes are on the crystal's structure and ground state.", "The gap in r²SCAN+rVV10 is typically 20 to 30% too narrow, by our tests."], "caution": "Some of these results are doubtful; see the notes after them.", "structure": {"cell": {"a": 7.849, "b": 11.291, "c": 5.585, "beta": 134.44}, "sites": [["Zn", "2a", 0, 0, 0], ["In", "2a", 0, 0.503, 0], ["In", "2b", 0, 0.7586, 0.5], ["Se", "4c", 0.2104, 0.1372, 0.477], ["S", "4c", 0.2469, 0.3772, 0.9741]], "relaxed_in": "r²SCAN+rVV10", "starting_structure": "a calculated one from the Open Quantum Materials Database"}, "values": {"electronic_permittivity": 5.94, "refractive_index": 2.44, "principal_refractive_indices": [2.424, 2.427, 2.463], "birefringence": 0.039, "reflectance_below_the_gap": 0.175, "electronic_polarisability_Å3_per_formula_unit": 26.2, "electronic_permittivity_tensor": [[6.06, 0, 0.01], [0, 5.89, 0], [0.01, 0, 5.88]], "born_charges_e": [{"site": "Zn", "mean": 2.05, "tensor": [[2.12, 0, 0.36], [0, 1.87, 0], [-0.46, 0, 2.15]]}, {"site": "In1", "mean": 2.81, "tensor": [[2.85, 0, -0.47], [0, 2.67, 0], [0.63, 0, 2.93]]}, {"site": "In2", "mean": 2.82, "tensor": [[2.62, 0, 0.22], [0, 3.31, 0], [-0.19, 0, 2.55]]}, {"site": "Se", "mean": -1.77, "tensor": [[-1.35, -0.7, 0.03], [-0.45, -1.76, 0.05], [0.06, 0.05, -2.19]]}, {"site": "S", "mean": -2.08, "tensor": [[-2.44, 0.04, -0.08], [0.08, -2.16, 0.58], [-0.05, 0.52, -1.62]]}]}, "ground_state": {"method": "r²SCAN+rVV10", "program": "dft", "energy_above_hull_meV_per_atom": 20, "magnetic_order": "none"}, "notes_on_the_results": {"notes": ["Those differ slightly, which adds to the error of any difference between the runs, and can by itself fail a check.", "The field's k-mesh was a little too coarse. So HSE06's response is corrected by two thirds of the change that r²SCAN shows from that mesh to a converged one, since HSE06's electronic permittivity changed by about that share in our tests. Uncorrected, the mean electronic permittivity is 5.77."]}, "run_times": {"this_property": ["HSE06 single point (7 atoms, 36 k-points): 14 s on 16 vCPUs (AMD EPYC).", "HSE06 DFPT permittivity and Born charges with their ground state (7 atoms, 36 k-points): 9.5 min on 16 vCPUs (AMD EPYC).", "r²SCAN DFPT permittivity and Born charges with their ground state (7 atoms, 36 k-points): 70 s on 4 vCPUs (AMD EPYC).", "r²SCAN DFPT permittivity and Born charges with their ground state (7 atoms, 90 k-points, 320-point k-mesh for the density and further k-points of its own for the field's response): 72 s on 16 vCPUs (AMD EPYC).", "Together these used 3.0 vCPU-hours."]}}